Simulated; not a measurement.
{"formula": "BaAl(BO3)F2", "space_group": "P-62c", "property": "quasiparticle band gap", "method": {"name": "G₀W₀ from r²SCAN, without phonons or spin–orbit coupling, but for the values that name the coupling", "program": "dft", "known_error": "In our tests on 11 crystals to which it gave over 7 eV, G₀W₀ from r²SCAN missed the measured band gap by 0.45 eV on average and by up to 0.9, and was too wide in all five oxides and too narrow in three of four fluorides."}, "notes": ["For the gap with spin–orbit coupling, each band edge is moved as the coupling moves it in r²SCAN.", "Excitons absorb light below this gap: by some tens of meV in a covalent semiconductor, by up to several tenths of an eV in an oxide, and by 1 to 4 eV where molecular ions or separate groups, such as NO₂⁻ or VO₄³⁻, hold them.", "The DFT code gives the quasiparticle levels, and our own scripts extrapolate them in plane waves and k-points and interpolate them onto a denser mesh of k-points."], "structure": {"cell": {"a": 4.887, "c": 9.373}, "sites": [["Ba", "2a", 0, 0, 0], ["Al", "2c", "1/3", "2/3", 0.25], ["B", "2d", "2/3", "1/3", 0.25], ["O", "6h", 0.3829, 0.0555, 0.25], ["F", "4f", "1/3", "2/3", 0.0538]], "relaxed_in": "r²SCAN", "starting_structure": "a measured one from the Crystallography Open Database"}, "values": {"band_gap_eV": 9.93, "gap_type": "indirect, but nearly direct", "valence_top_at": "H", "conduction_bottom_at": "Γ", "least_direct_gap_eV": 10.03, "least_direct_gap_at": "Γ", "numerical_error_eV": 0.1, "quasiparticle_weight_at_valence_top": 0.81, "quasiparticle_weight_at_conduction_bottom": 0.87, "gap_between_the_same_states_in_r²SCAN_eV": 7.2, "gap_between_the_same_states_with_bare_exchange_eV": 17.3, "band_gap_with_spin_orbit_eV": 9.93, "least_direct_gap_with_spin_orbit_eV": 10.02}, "measured": ["Measured: optical gap 7.52 eV (UV absorption edge)."], "ground_state": {"method": "r²SCAN", "program": "dft", "energy_above_hull_meV_per_atom": 0, "band_gap_eV": 7.2, "magnetic_order": "none"}, "notes_on_the_results": {"notes": ["On 54 k-points, with the screening and the empty bands cut off at 100 eV, G₀W₀'s gap is an unconverged 9.33 eV. Extrapolating the mesh, from 24 and 54 points, changes that by −0.01 eV. Extrapolating the basis, by runs with harder PAW files and cutoffs of up to 260 eV on a coarser mesh, and by a remainder that is fitted to higher cutoffs in small cells, changes it by +0.61 eV. The numerical error is about ±0.10 eV, mostly from the basis.", "Leaving out phonons usually makes so wide a gap wider than the real one, but G₀W₀ itself can fall short here, and the two errors then partly cancel: against measured gaps with the phonons' narrowing removed, G₀W₀ from r²SCAN was 0.3 eV too narrow in MgO and 0.9 in LiF.", "Spin–orbit coupling changes r²SCAN's gap by under 0.02 eV.", "The remaining notes are on the crystal's structure and ground state.", "The crystal's relaxation began in space group P-6 with 16 atoms in the primitive cell, and ended within 0.03 Å of the higher symmetry of space group P-62c."]}, "run_times": {"this_property": ["G₀W₀@r²SCAN quasiparticle energies with their ground state, 4 runs (16 atoms): from 9 s (4 k-points, 488 bands, 100 eV screening cutoff) to 47 s (24 k-points, 488 bands, 100 eV screening cutoff) on 4 vCPUs (AMD EPYC), summing to 1.9 min.", "G₀W₀@r²SCAN quasiparticle energies with their ground state, 2 runs (16 atoms): 19 s (4 k-points, 1,901 bands, 260 eV screening cutoff) and 33 s (54 k-points, 488 bands, 100 eV screening cutoff) on 16 vCPUs (AMD EPYC).", "r²SCAN single point with band energies (16 atoms, 75 k-points, bands at 12 k-points): 11 s on 4 vCPUs (AMD EPYC).", "r²SCAN+SOC single point with band energies (16 atoms, 75 k-points, with a search for the band edges over many further k-points): 13 s on 16 vCPUs (AMD EPYC).", "Together these used 25 vCPU-minutes."]}}